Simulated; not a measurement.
{"formula": "Fr2OsO2F4", "space_group": "C2/m", "property": "Mössbauer parameters", "of": {"nucleus": "189Os"}, "method": {"name": "r²SCAN", "program": "dft", "known_error": "These runs use's own PAW data, which differ from the ground state's."}, "notes": ["The parameters are for atoms at rest. Velocities are for the γ ray of 36.2 keV. The coupling is eQVzz, for the ground level's tabulated quadrupole moment Q of +860 mb (Stone, IAEA, INDC(NDS)-0833, 2021).", "The isomer shift is against a source of ¹⁸⁹Ir, from the density at the nucleus by a straight line that is fitted to the measured shifts of 5 sites. So few sites, none of them in an alloy, make the known error itself unsure, and three of them are complex ions, which we calculated in salts of our own choice. We haven't compared this nucleus's calculated couplings with measured ones.", "Spin–orbit coupling is left out, which can move the gradients at and beside Os. In our tests it moved some heavy elements' by next to nothing, and Bi's in Bi₂Se₃ by over half.", "The remaining notes are on the crystal's structure and ground state.", "Nearly all the compounds of Fr from which the hull is built are copies of like elements' compounds, so a missing competing phase is likelier than usual.", "The gap in r²SCAN is typically 20 to 30% too narrow, by our tests."], "structure": {"cell": {"a": 10.926, "b": 6.477, "c": 5.08, "beta": 90.34}, "sites": [["Fr", "4i", 0.335, 0, 0.7012], ["Os", "2a", 0, 0, 0], ["O", "4i", 0.1263, 0, 0.2095], ["F", "8j", 0.0771, 0.2249, 0.7936]], "relaxed_in": "r²SCAN", "starting_structure": "a guess, made by putting other elements into another crystal's structure, with its cell estimated from like compounds, by learned potentials and a fit to DFT's volumes"}, "values": {"sites": {"Os": {"isomer_shift_mm_per_s": -0.19, "quadrupole_coupling_mm_per_s": -34.07, "Vzz_1e21_V_per_m2": -47.8, "asymmetry": 0.02, "Vzz_axis": "towards a neighbouring O"}}}, "ground_state": {"method": "r²SCAN", "program": "dft", "energy_above_hull_meV_per_atom": 0, "magnetic_order": "none"}, "notes_on_the_results": {"notes": ["By Löwdin's projections in the DFT code, Os's d orbitals hold 5.56 electrons, and dxy + dx²−y² − (dxz + dyz)/2 − dz² is +0.79, with z along the axis of Vzz. These counts move charge from anions to cations, so they compare only between sites with like neighbours, and to about 0.03 electron. A positive imbalance makes Vzz more positive, but uneven p orbitals, which aren't counted, often outweigh it."]}, "run_times": {"this_property": ["r²SCAN single point with electric field gradients (9 atoms, 216 k-points): 12 s on 4 vCPUs (Intel Xeon).", "r²SCAN single point (9 atoms, 216 k-points): 27 s on 4 vCPUs (Intel Xeon).", "Together these used 2.6 vCPU-minutes."]}}